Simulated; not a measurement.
{"capacitor": "A film of polar (Pca2₁) Hf₀.₅Zr₀.₅O₂ (001), 8 cation planes thick, at −1% strain, between Mo(110) electrodes", "model": "It's a periodic stack at 0 K, which starts as one domain with abrupt, coherent interfaces, though the search may move their outermost anions. One slab of the electrode joins the film's top to the next image's bottom, which shorts the capacitor. The cell's area is 77.7 Å², each plane has 6 of the film's cations, and the electrodes are strained onto it. The alloy is one ordered arrangement, with the same composition in every layer, so its gap can differ from a random alloy's. The strain is biaxial, and counted from the stress-free polar bulk. Below, the bulk is a crystal that is held at the film's lattice in the plane, and relaxed across it. Unless a change is named, the film starts stoichiometric, with each face ending in half of a plane of O, one for each outermost cation. Polarisation is counted from the cubic fluorite's, with every O kept between its two planes of cations.", "method": "Plane-wave PAW DFT in VASP 6.6.1 at 520 eV, with 2 irreducible k-points, Gaussian smearing of 0.15 eV and no spin. For each face the learned potential PET-MAD proposed structures, from a basin-hopping search of the registry and the outermost atoms' places, at one orientation of the electrode. Where it found several low ones, they were ranked by three DFT steps each, in a film of 6 cation planes whose middle was held as in the bulk. The whole stack's atoms and its third cell vector were then relaxed in r²SCAN+rVV10, with PET-MAD proposing the steps. Every other method is a single point on that structure. A barrier is the distance from the Fermi level to the film's band edge, extrapolated to its outermost cations along the straight line of the electrostatic potential at its middle's atoms, whose slope is the field. In a polar (001) fluorite that line is fitted with a tail from each face, which falls to 31% a plane, so its field is the one that the middle would have without the faces' distortions. r²SCAN+rVV10's edges are those of a crystal that repeats the film's middle, on a Γ-centred mesh and without spin–orbit coupling. Each other method's edges are those, moved by its difference from r²SCAN+rVV10 in the bulk. r²SCAN+rVV10, PBEsol, LDA and RPBE, whose gaps are too small, are each self-consistent in the whole stack, as is TASK, whose gap is wider. The values with HSE06's edges keep r²SCAN+rVV10's potential and Fermi level in the stack. The polarisation is the Berry phase of the crystal that repeats the middle, and the displacement field adds the electrons' response to the film's field, by PBEsol's optical permittivity. A layer's offset is null where it lacks a fifth or more of the bulk's anions. A contact is a pair within 1.2 times the sum of its covalent radii, and isn't a bond where anions lie between two metals.", "known_errors": "These ideal interfaces miss our marks against measured ones, which are rough, oxidised and full of defects. Our 52 barriers with HSE06's edges are a mean of 0.6 eV (28%) off, counting three that we couldn't calculate as wholly wrong, and their changes between electrodes 0.47 eV (94%), with 71% of signs right. In GaN the Fermi level always came out too near the valence band, by up to 1.2 eV. In our own tests, HSE06 in the whole stack differed from its edges alone by a mean of 0.15 eV, and by up to 0.7 (25%). An electrode twice as thick moved two stacks' barriers by up to 0.07 eV (3%), and Quantum ESPRESSO matched VASP's PBEsol barriers to a mean of 0.01 eV (under 1%). The barriers' changes on switching also miss our mark. Eight are a mean of 0.7 eV (130%) from measured ones, which is worse than guessing no change. SrRuO₃'s screening length on BaTiO₃ is 2.1 and 3.4 times two measured ones. An electrode twice as thick moved two stacks' changes by 0.05 eV (14 and 10%). Faces of nearly the same energy can have very different barriers, and the search can miss a lower one. Between HfO₂, Hf₀.₅Zr₀.₅O₂ and ZrO₂ on one electrode, beyond the usual shift between those films, 30% of the barriers differed by over 0.25 eV (14% of their mean), and the worst by 2.5 eV, which can reverse the change on switching. So such a difference may come from the face that was found, and not from the film or electrode.", "numerical_checks": "The relaxation took 5 DFT points, and left a largest force of 0.060 eV/Å. With the faces' tails fitted, r²SCAN+rVV10's voltage across the film, as the top's barrier less the bottom's, is 0.17 V, where a plain line gives -0.01. A single point with spin ended with no moment over 0.05 µB. A finer k-mesh moves PBEsol's barriers by up to 0.018 eV (0.4% of its gap), and the voltage across the film from 0.173 to 0.203 V (by 18%).", "the_film's_bulk": {"lattice": "held at the film's in the plane", "atoms_in_its_cell": 12, "that_cell's_r²SCAN+rVV10_edges_A": [5.193, 4.985, 5.091], "angles_deg": [90.0, 90.0, 90.0], "gaps_eV": {"r²SCAN+rVV10": 4.61, "PBEsol": 4.03, "LDA": 3.98, "RPBE": 4.15, "TASK": 5.34, "HSE06": 5.77}, "the_polar_phase's_r²SCAN+rVV10_polarisation_across_the_film_uC_per_cm2": 57.8, "its_PBEsol_optical_permittivity": 5.23}, "the_electrodes": {"crystal": "bcc Mo", "face": "Mo(110)", "r²SCAN+rVV10_bulk_a_b_c_A": [3.14, 3.14, 3.14], "principal_strains_to_fit_the_film_percent": [1.5, -0.3], "atomic_planes": 5, "atoms_in_its_first_plane": {"Mo": 11}}, "on_switching": {"about": "The downward state is the upward one inverted. Each polarity has its own lowest interfaces, so these include any change in their bonding or registry, which a real electrode may not follow. The effective screening length is ε₀ times the barrier's change over the displacement field's, and is negative where that bonding outweighs the imperfect screening.", "either_electrode": {"electron_barrier_with_the_polarisation_pointing_away_less_towards_it_eV": {"r²SCAN+rVV10": -0.17, "PBEsol": -0.17, "LDA": -0.18, "RPBE": -0.18, "TASK": -0.17, "the_methods_agree_in_sign": "yes", "PBEsol_on_a_finer_k-mesh": -0.2}, "r²SCAN+rVV10_effective_screening_length_A": -0.013}}, "polarised_upwards": {"outcome": "It stays polar, with 102% of the bulk's polarisation across its middle.", "between_the_outermost_cation_planes_A": 17.75, "barriers_at_the_bottom_and_top_eV": {"HSE06's edges on r²SCAN+rVV10's line-up": {"for_electrons": [2.27, 2.44], "for_holes": [3.52, 3.35]}, "r²SCAN+rVV10": {"for_electrons": [1.85, 2.02], "for_holes": [2.78, 2.61]}, "PBEsol": {"for_electrons": [1.58, 1.76], "for_holes": [2.47, 2.3]}, "LDA": {"for_electrons": [1.52, 1.7], "for_holes": [2.48, 2.31]}, "RPBE": {"for_electrons": [1.65, 1.82], "for_holes": [2.52, 2.35]}, "TASK": {"for_electrons": [2.2, 2.37], "for_holes": [3.16, 2.99]}, "PBEsol_on_a_finer_k-mesh": {"for_electrons": [1.57, 1.78], "for_holes": [2.48, 2.28]}}, "upward_field_in_the_film_MV_per_cm": {"r²SCAN+rVV10": 1.0, "PBEsol": 1.0, "LDA": 1.0, "RPBE": 1.0, "TASK": 1.0}, "r²SCAN+rVV10_in_the_middle": {"upward_polarisation_of_its_structure_at_no_field_uC_per_cm2": 58.8, "upward_displacement_field_uC_per_cm2": 59.3, "strain_across_the_film_percent": -0.1}, "r²SCAN+rVV10_cation_planes_from_the_bottom": {"height_A": [0.0, 2.53, 5.08, 7.63, 10.17, 12.71, 15.24, 17.75], "cations'_offset_above_their_layer's_anions_A": [null, 0.28, 0.3, 0.3, 0.3, 0.31, 0.31, null], "that_offset_in_the_bulk_A": [0.3, 0.3, 0.3, 0.3, 0.3, 0.3, 0.3, 0.3], "states_at_the_Fermi_level_per_eV_and_cation": [0.076, 0.0049, 0.00022, 1.6e-05, 3.4e-05, 0.00046, 0.0067, 0.15], "cations'_mean_Bader_charge_e": [2.47, 2.67, 2.67, 2.67, 2.67, 2.67, 2.66, 2.3]}, "r²SCAN+rVV10_interfaces": {"bottom": {"outermost_cations_to_the_electrode's_first_plane_A": 2.8, "that_plane's_buckling_A": 0.31, "outermost_non-metals'_heights_beyond_those_cations_A": {"O": [1.14, 1.19, 1.22, 1.32, 1.35, 1.36]}, "contacts_from_the_film_to_the_electrode": [{"pair": "O–Mo", "per_nm2": 18.0, "shortest_and_mean_A": [2.06, 2.16]}, {"pair": "Hf–Mo", "per_nm2": 15.5, "shortest_and_mean_A": [3.03, 3.47]}, {"pair": "Zr–Mo", "per_nm2": 12.9, "shortest_and_mean_A": [3.08, 3.36]}], "Bader_charge_of_the_electrode's_nearer_half_e_per_nm2": 3.0, "outermost_non-metals'_mean_Bader_charges_e": {"O": -1.24}, "search": "PET-MAD relaxed 192 structures, and DFT tried 4. In J/m² over the chosen one they had 0.00, 0.00, 0.07, 0.16 in r²SCAN+rVV10, roughly, and -0.03, 0.00, 0.04, 0.07 on PET-MAD."}, "top": {"outermost_cations_to_the_electrode's_first_plane_A": 2.6, "that_plane's_buckling_A": 0.35, "outermost_non-metals'_heights_beyond_those_cations_A": {"O": [0.3, 0.34, 0.44, 0.47, 0.54, 0.9]}, "contacts_from_the_film_to_the_electrode": [{"pair": "O–Mo", "per_nm2": 9.0, "shortest_and_mean_A": [2.05, 2.13]}, {"pair": "Zr–Mo", "per_nm2": 14.2, "shortest_and_mean_A": [2.82, 3.21]}, {"pair": "Hf–Mo", "per_nm2": 14.2, "shortest_and_mean_A": [2.87, 3.26]}], "Bader_charge_of_the_electrode's_nearer_half_e_per_nm2": -0.21, "outermost_non-metals'_mean_Bader_charges_e": {"O": -1.26}, "search": "PET-MAD relaxed 192 structures, and DFT tried 4. In J/m² over the chosen one they had 0.00, 0.04, 0.29, 0.05 in r²SCAN+rVV10, roughly, and 0.00, 0.00, 0.01, 0.02 on PET-MAD."}}, "r²SCAN+rVV10_structure": {"formula": "O96Hf24Zr24Mo55", "cell_A": [[5.193, 0.0, 0.0], [0.005, 14.954, 0.0], [-2.425, -3.03, 31.917]], "only_these_atoms_are_printed": "those from 0.7 Å inside the outermost cations' planes to 3.7 Å outside", "atoms_x_y_z_A": "Mo 3.21 13.21 -2.98; Mo 0.47 14.73 -2.91; Mo 4.35 5.27 -2.88; Mo 3.70 10.67 -2.85; Mo 1.50 6.58 -2.80; Mo 1.43 9.42 -2.77; Mo 2.03 3.98 -2.77; Mo 0.78 11.95 -2.76; Mo 4.11 7.78 -2.72; Mo 2.87 0.91 -2.70; Mo 5.02 2.29 -2.66; O 0.66 8.13 -1.36; O 3.24 9.18 -1.35; O 3.59 4.06 -1.32; O 0.65 13.45 -1.22; O 3.21 14.27 -1.19; O 0.87 3.32 -1.14; Hf 4.98 9.92 -0.04; Zr 2.37 12.63 -0.03; Zr 2.41 7.53 -0.02; Zr 2.48 2.57 0.02; Hf 4.97 14.89 0.04; Hf 5.08 4.86 0.04; O 3.35 10.95 0.67; Hf 0.04 12.45 17.72; Hf 0.14 7.58 17.73; Hf 0.17 2.59 17.74; Zr 2.68 9.92 17.74; Zr 2.74 0.08 17.75; Zr 2.79 4.75 17.83; O 2.12 2.00 18.05; O 4.71 0.72 18.09; O 0.77 10.63 18.19; O 3.33 11.77 18.22; O 4.06 6.19 18.30; O 1.46 6.23 18.65; Mo 2.14 2.24 20.19; Mo 0.73 10.27 20.21; Mo 4.86 0.71 20.21; Mo 3.20 11.74 20.28; Mo 1.36 7.64 20.32; Mo 1.51 4.87 20.35; Mo 4.41 3.52 20.39; Mo 3.65 8.97 20.40; Mo 4.03 6.24 20.42; Mo 2.62 14.41 20.52; Mo 0.26 13.08 20.54"}}, "run_times": ["r²SCAN+rVV10 relaxation of the film's bulk crystal in VASP, 2 runs (12 atoms): 962 to 974 s each on 32 vCPUs (AMD EPYC).", "r²SCAN+rVV10, PBEsol, LDA, RPBE, TASK band edges of the film's bulk crystal in VASP (12 atoms): 90 s on 32 vCPUs (Intel Xeon).", "HSE06 band edges of the film's bulk crystal in VASP (12 atoms): 2,795 s on 32 vCPUs (AMD EPYC).", "r²SCAN+rVV10 Berry phases and PBEsol optical permittivity of the film's bulk crystal in VASP (12 atoms): 911 s on 32 vCPUs (AMD EPYC).", "r²SCAN+rVV10 relaxation of an electrode's bulk crystal in VASP (2 atoms): 164 s on 16 vCPUs (AMD EPYC).", "search for an interface's structure with the learned potential PET-MAD, 2 runs (127 atoms): 553 to 856 s each on 32 vCPUs (AMD EPYC, Intel Xeon).", "first relaxation of a capacitor with the learned potential PET-MAD, 8 runs (163 to 199 atoms): 16 to 56 s each on 8 vCPUs (AMD EPYC).", "r²SCAN+rVV10 relaxation of a capacitor in VASP, with steps from PET-MAD, 8 runs (163 to 199 atoms): 1,828 to 3,423 s each on 32 vCPUs (AMD EPYC, Intel Xeon).", "r²SCAN+rVV10 single point of a capacitor in VASP, with Bader charges by critic2 (199 atoms): 1,984 s on 32 vCPUs (AMD EPYC).", "PBEsol, LDA, RPBE single points of a capacitor in VASP (199 atoms): 2,092 s on 32 vCPUs (AMD EPYC).", "PBEsol single point of a capacitor in VASP (199 atoms): 994 s on 32 vCPUs (Intel Xeon).", "r²SCAN+rVV10 single point of a capacitor with spin in VASP (199 atoms): 4,929 s on 32 vCPUs (AMD EPYC).", "TASK single point of a capacitor in VASP (199 atoms): 7,172 s on 32 vCPUs (AMD EPYC).", "r²SCAN+rVV10 band edges and Berry phase of a crystal that repeats the film's middle in VASP (12 atoms): 94 s on 32 vCPUs (AMD EPYC)."]}